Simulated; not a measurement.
{"film": "borosilicate glass with four B to 15 Si", "guest": "K", "charge": "+1", "method": "Plane-wave PAW DFT in our DFT code, at Γ, in fixed periodic cells with one added atom of the guest. Many starts were proposed by a learned potential, and r²SCAN found every structure here, with a cutoff of 330 eV, coarse grids and a held total spin. Energies are single points at those structures, with a free spin and the program's search for lower electronic states, in r²SCAN, r²SCAN+rVV10 and PBEsol at 570 eV, and in HSE06 and DD-PBE0 at 510 eV. (The cutoffs are smooth, and the program's warnings quote their upper ends, 10% higher.) Another method may prefer another site, spin or path than r²SCAN's. DD-PBE0 is PBE0 with 1/ε∞ of exact exchange, here 0.47. A full shell with a wide gap was tested for a magnetic state only in r²SCAN. There is no spin–orbit coupling, and no thermal or zero-point term. A cell's highest filled and lowest empty Kohn–Sham levels are given where they lie at the guest, shifted for its images, which can put them outside the gap.", "cells": "The film is modelled by 5 periodic cells, with no surface, which were chosen from 12 for a low energy and a wide gap. Each was built from chosen groups, with no dangling bond, by Wooten, Winer and Weaire's bond switching on our own rough springs, at a chosen 2.12 g/cm³, so its chemistry is assumed, and a deposited film has more defects. The learned potential PET-MAD-S 1.6 then relaxed each, with or without a brief anneal, and kept whichever of 40 or more local disturbances lowered it, and r²SCAN+rVV10 relaxed it to zero stress. This record uses 2 of them.", "check_against_measurements": "This film and charge haven't been checked. In the method's main check, which it missed, singly charged ions' barriers in SiO₂ and As₂Se₃ were about a quarter too low. Six looser comparisons were from 56% too low to 31% too high, and four disputed or doubtful measurements were missed by factors of 2 to 9.", "known_errors": "Cells' barriers scatter by a median 21% of their mean. A missed chain leaves a barrier too high, and a missed site too low. Searched twice as hard from another seed, 11 barriers under 2.8 eV moved by a mean of 7% (37% at worst). Higher ones are usually too high: 11 moved by a mean of 12% (39% at worst), mostly downwards. The RPA, at r²SCAN's structures, differed from 113 full shells' barriers by a mean of 4%, and VASP's r²SCAN from 14 barriers by 1%. In cells four times as large, 9 barriers at charge +1 moved by a mean of 1.4%, and 3 other saddles weren't found again. Real films have rarer and deeper traps, and other defects, than a few small cells do.", "film_alone": {"atoms_in_a_cell": {"Si": 30, "B": 8, "O": 72}, "density_g_per_cm3": 2.11, "r²SCAN_permittivity_at_Γ_as_a_median_of_three_cells": {"static": 3.62, "optical": 2.11}, "gap_at_Γ_eV": {"r²SCAN": 6.36, "r²SCAN+rVV10": 6.22, "PBEsol": 5.68, "HSE06": 7.48, "DD-PBE0": 10.54}}, "definitions": "A cell's barrier is the highest top on the lowest chain of hops found that takes the guest from its lowest site to a site at least 10 Å away, and counts from the lowest site. The search, in r²SCAN, pulled the guest from the low sites in many directions, ran elastic bands between some of them, converged the saddles that mattered, and relaxed to both sides of each. The other methods were run only at the first site and r²SCAN's one or two highest tops, so they can miss their own highest. It's that atom's own barrier, with no field and no other defect. The charge is the whole cell's, and the barrier has no correction for its images. The film's strain energy is that of its atoms as they stand, with the guest taken away, over the untouched film. Its lasting change compares the last site with the first, each emptied and relaxed. Two of the film's atoms count as bonded up to 0.33 Å over their covalent radii's sum, unless both are Si, Ge, B or P and they share two or more N, O or C neighbours. A bond is listed as broken or made only if their distance also changes by over 0.5 Å, and a metal's contacts with metals, Si or Ge aren't listed.", "this_charge's_mean_energy_over_the_stablest_at_mid-gap_eV": {"r²SCAN": 0.0, "HSE06": 0.0}, "mean_barrier_eV": {"r²SCAN": 0.84, "r²SCAN+rVV10": 0.83, "PBEsol": 0.77, "HSE06": 0.85, "DD-PBE0": 0.88}, "methods_spread_percent_of_r²SCAN's": 13, "methods_agree_on_the_cells'_order": true, "rates": {"about": "log₁₀ of the rate a second of such a move, from each method's mean barrier, with an assumed prefactor of 10¹³ a second, no field, and the film and the charge unchanged. An error of 0.2 eV is 1.5 powers of ten at 400 °C.", "100 °C": {"r²SCAN": 1.7, "r²SCAN+rVV10": 1.8, "PBEsol": 2.6, "HSE06": 1.5, "DD-PBE0": 1.1, "r²SCAN's_slowest_and_fastest_cells": [-4.9, 8.3]}, "400 °C": {"r²SCAN": 6.7, "r²SCAN+rVV10": 6.8, "PBEsol": 7.2, "HSE06": 6.6, "DD-PBE0": 6.4, "r²SCAN's_slowest_and_fastest_cells": [3.1, 10.4]}}, "by_cell": {"cell 1": {"search": "45 pulls and 4 bands met 13 sites and 5 converged saddles, in 1,884 force calls, until nothing was left to try.", "barrier_eV": {"r²SCAN": 0.35, "r²SCAN+rVV10": 0.36, "PBEsol": 0.33, "HSE06": 0.31, "DD-PBE0": 0.32}, "r²SCAN": {"lowest_site": {"film's_bonds_changed": "none", "neighbours_Å": "O 2.75, O 2.91, O 2.96, O 2.99, O 3.06, O 3.20, O 3.28", "guest's_Bader_charge_e": 0.92, "cell's_moment_μB": 0, "film's_strain_energy_eV": 0.27, "atoms_within_3.6_Å_of_the_guest_xyz": "O 0.71 -2.63 0.43; O -0.88 2.60 0.96; O -2.69 1.18 -0.33; O 2.29 0.92 1.69; O -0.39 1.69 -2.52; O 2.10 1.40 -1.97; O -3.02 -1.28 -0.13; O 2.73 -1.59 1.08; Si -2.15 2.68 -0.05; B 2.07 -2.70 0.64; Si 1.02 1.14 -3.13; O 0.95 -0.45 -3.38"}, "highest_top": {"distance_from_the_lowest_site_Å": 4.5, "film's_bonds_changed_since_then": "none", "neighbours_Å": "O 2.89, O 2.98, O 3.23", "guest's_Bader_charge_e": 0.95, "cell's_moment_μB": 0, "film's_strain_energy_eV": 0.2, "atoms_within_3.6_Å_of_the_guest_xyz": "O -2.35 1.62 -0.50; O -0.81 2.55 1.29; O -2.75 -0.69 -1.55; O -1.34 -2.87 1.57; B -3.11 -1.62 -0.62"}, "hops": [{"top_eV": 0.35, "neighbours_at_the_top_Å": "O 2.89, O 2.98, O 3.23", "next_site_eV": 0.12, "neighbours_there_Å": "O 2.91, O 2.98, O 3.02, O 3.17, O 3.18, O 3.22", "guest_moves_Å": 8.0, "film's_largest_move_Å": 0.2, "lesser_sites_passed": 2}, {"top_eV": 0.3, "neighbours_at_the_top_Å": "O 2.63, O 2.91, O 2.94, O 3.08, O 3.18, O 3.22", "next_site_eV": 0.27, "neighbours_there_Å": "O 2.65, O 2.83, O 2.92, O 2.94, O 2.97", "guest_moves_Å": 4.0, "film's_largest_move_Å": 0.2, "lesser_sites_passed": 2}], "film's_bonds_changed_at_the_end": "none", "lasting_change_in_the_film_eV": 0.0}}, "cell 2": {"search": "171 pulls and 1 bands met 27 sites and 11 converged saddles, in 7,302 force calls, of which the last 3,930 gained little or nothing.", "barrier_eV": {"r²SCAN": 1.33, "r²SCAN+rVV10": 1.31, "PBEsol": 1.21, "HSE06": 1.38, "DD-PBE0": 1.44}, "r²SCAN": {"lowest_site": {"film's_bonds_changed": "none", "neighbours_Å": "O 2.75, O 2.82, O 2.88, O 2.88, O 2.89, O 2.95, O 2.97, O 3.23", "guest's_Bader_charge_e": 0.91, "cell's_moment_μB": 0, "film's_strain_energy_eV": 0.33, "atoms_within_3.6_Å_of_the_guest_xyz": "O -2.67 0.38 -0.54; O -0.01 -2.65 0.95; O 1.39 2.12 -1.36; O 0.27 -0.86 2.74; O -2.28 0.37 1.74; O 0.82 -1.33 -2.50; O 1.95 1.90 1.19; O -0.70 -2.77 -1.51; B -3.14 0.62 0.72; Si 0.62 -2.43 2.41; Si 2.02 2.91 -0.08; B 0.19 -2.55 -2.52"}, "highest_top": {"distance_from_the_lowest_site_Å": 2.9, "film's_bonds_changed_since_then": "none", "neighbours_Å": "O 2.50, O 2.55, O 2.63, O 3.18", "guest's_Bader_charge_e": 0.9, "cell's_moment_μB": 0, "film's_strain_energy_eV": 0.68, "atoms_within_3.6_Å_of_the_guest_xyz": "O 2.38 -0.78 0.06; O -2.53 0.10 0.26; O -1.26 2.28 -0.37; B 1.91 -2.06 -0.12; O 1.13 -2.59 0.85; Si -2.42 1.70 0.59; O -1.00 -2.14 2.14; O -1.83 1.78 2.09; O 1.11 2.86 -1.21; Si 3.40 0.05 -0.90; Si 0.54 -2.60 2.36; Si -0.45 3.25 -1.39"}, "hops": [{"top_eV": 0.6, "neighbours_at_the_top_Å": "O 2.79, O 3.11, O 3.14, O 3.19", "next_site_eV": 0.44, "neighbours_there_Å": "O 2.84, O 2.86, O 2.86, O 3.04, O 3.10, O 3.15, O 3.21", "guest_moves_Å": 6.1, "film's_largest_move_Å": 0.9, "lesser_sites_passed": 4}, {"top_eV": 0.63, "neighbours_at_the_top_Å": "O 2.80, O 3.16, O 3.24, O 3.27", "next_site_eV": 0.04, "neighbours_there_Å": "O 2.78, O 2.81, O 2.85, O 2.88, O 2.94, O 3.03, O 3.18", "guest_moves_Å": 6.3, "film's_largest_move_Å": 0.3, "lesser_sites_passed": 3}, {"top_eV": 1.33, "neighbours_at_the_top_Å": "O 2.50, O 2.55, O 2.63, O 3.18", "next_site_eV": 0.13, "neighbours_there_Å": "O 2.79, O 2.84, O 2.94, O 3.16, O 3.27", "guest_moves_Å": 6.0, "film's_largest_move_Å": 0.3}, {"top_eV": 1.19, "neighbours_at_the_top_Å": "O 2.52, O 2.60, O 2.63, O 2.84, O 2.87, O 3.00, O 3.25", "next_site_eV": 0.75, "neighbours_there_Å": "O 2.62, O 2.67, O 2.68, O 2.86, O 2.86, O 2.91, O 3.03, O 3.12", "guest_moves_Å": 4.3, "film's_largest_move_Å": 0.3}, {"top_eV": 1.1, "neighbours_at_the_top_Å": "O 2.58, O 2.62, O 2.69, O 2.71, O 2.73, O 2.92, O 3.08, O 3.29", "next_site_eV": 0.0, "neighbours_there_Å": "O 2.75, O 2.82, O 2.88, O 2.88, O 2.89, O 2.95, O 2.97, O 3.23", "guest_moves_Å": 5.9, "film's_largest_move_Å": 1.0, "lesser_sites_passed": 1}], "film's_bonds_changed_at_the_end": "none", "lasting_change_in_the_film_eV": 0.0}}}, "doubts": ["Some of these results are doubtful; see the notes after them."], "notes_on_the_results": {"doubts": ["In cell 2 a clearly lower chain also goes 10 Å, but was followed only as far as a shallow site, so the barrier may be too high."]}, "run_times": ["further relaxations at one charge, in r²SCAN at the searches' cutoff, in our DFT code, 2 runs (111 atoms): 695 to 1,099 s each on 8 vCPUs (AMD EPYC).", "a stretch of the search for hops, in r²SCAN at the searches' cutoff, in our DFT code (111 atoms): 2,502 s on 8 vCPUs (AMD EPYC).", "single points in r²SCAN, with the search for lower states, in our DFT code, 6 runs (110 to 111 atoms): 77 to 1,354 s each on 8 vCPUs (AMD EPYC, Intel Xeon).", "single points in r²SCAN, then r²SCAN+rVV10, then PBEsol, with the search for lower states, in our DFT code, 6 runs (111 atoms): 54 to 185 s each on 8 vCPUs (AMD EPYC, Intel Xeon).", "single points in HSE06, then DD-PBE0, with the search for lower states, in our DFT code, 6 runs (111 atoms): 153 to 429 s each on 16 vCPUs (AMD EPYC, Intel Xeon).", "relaxations of the film with the guest taken out, in r²SCAN at the searches' cutoff, in our DFT code, 2 runs (110 atoms): 221 to 886 s each on 4 vCPUs (AMD EPYC, Intel Xeon).", "a stretch of the search for hops, in r²SCAN at the searches' cutoff, in our DFT code, 3 runs (111 atoms): 4,127 to 7,931 s each on 16 vCPUs (AMD EPYC 9755, Intel Xeon)."]}